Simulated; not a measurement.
{"formula": "CsBBr3", "space_group": "Pnnm", "property": "band gap", "method": {"name": "HSE06, without phonons or spin–orbit coupling, but for the values that name the coupling", "program": "dft"}, "notes": ["Coordinates of k are in the reciprocal axes of the conventional cell."], "structure": {"cell": {"a": 7.752, "b": 10.601, "c": 7.376}, "sites": [["Cs", "4g", 0.0157, 0.2455, 0], ["B", "4g", 0.4091, 0.5448, 0], ["Br", "4g", 0.467, 0.7351, 0], ["Br", "8h", 0.2419, 0.0087, 0.2747]], "relaxed_in": "r²SCAN+rVV10", "starting_structure": "a calculated one from the Alexandria database"}, "values": {"band_gap_eV": 5.32, "gap_type": "indirect", "valence_top_at": "zone-boundary point k = (0.5, 0.5, 0.5)", "conduction_bottom_at": "zone-boundary point k = (0.5, 0.5, 0)", "least_direct_gap_eV": 5.41, "least_direct_gap_at": "zone-boundary point k = (0.5, 0.5, 0)", "band_gap_with_spin_orbit_eV": 5.29}, "ground_state": {"method": "r²SCAN+rVV10", "program": "dft", "energy_above_hull_meV_per_atom": 5, "band_gap_eV": 4.52, "magnetic_order": "none"}, "notes_on_the_results": {"notes": ["The gap with spin–orbit coupling is HSE06's, less the 0.03 eV that the coupling takes from the gap in r²SCAN on this structure."], "on_the_method": {"known_error": "In our tests on ten ionic halides to which it gave 4 to 6 eV, HSE06 was 1.1 to 2.6 eV narrower than the measured band gap."}}, "run_times": {"this_property": ["HSE06 single point with band energies (20 atoms, 8 k-points, bands at 5 k-points): 38 s on 16 vCPUs (Intel Xeon).", "r²SCAN single point, 2 runs (20 atoms): 13 s (3×3×3 k-mesh) and 34 s (72 k-points) on 4 vCPUs (Intel Xeon).", "r²SCAN single point with band energies, 2 runs (20 atoms, 3×3×3 k-mesh): 11 s (bands at 15 k-points) and 12 s (bands at 44 k-points) on 16 vCPUs (Intel Xeon).", "r²SCAN+SOC single point with band energies (20 atoms, 3×3×3 k-mesh, with a search for the band edges over many further k-points): 38 s on 16 vCPUs (Intel Xeon).", "Together these used 30 vCPU-minutes.", "Of these, the runs added for a study of the band edges with spin–orbit coupling (methods run: r²SCAN, r²SCAN+SOC) used 19 vCPU-minutes.", "A calculation may also rest on runs that weren't added for it."]}}